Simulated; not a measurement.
{"formula": "CrPt3", "space_group": "Pm-3m", "property": "dilute substitutional solute", "of": {"solute": "La"}, "method": {"name": "r²SCAN supercell, relaxed in a fixed cell and corrected for its strain", "program": "dft", "known_error": "In pure non-magnetic metals, plain r²SCAN missed 22 measured heats of solution by 0.13 eV on average and up to 0.5, 32 changes of volume by 0.6 Å³ and up to 3.8, with transition metals' the worst, and 18 bindings with a vacancy by 0.07 eV and up to 0.2, and all three heats at saturation were 0.3 to 0.7 eV too high; no compound was checked; no magnet was checked in this functional."}, "notes": ["One atom of La took the place of one of Cr or Pt in an antiferromagnetic supercell of 80 atoms that repeats every 8.7 Å, and the atoms were relaxed in the fixed cell. Each of four unlike sites was calculated.", "The values leave out spin–orbit coupling.", "The remaining notes are on the crystal's structure and ground state.", "A non-collinear magnetic order, of which none was calculated, may be lower.", "r²SCAN can give a metal moments that are too large, or that the real one lacks, and can choose the wrong order."], "caution": "The crystal's structure or ground state is in some doubt; see the notes after the results.", "structure": {"cell": {"a": 3.9}, "sites": [["Cr", "1a", 0, 0, 0], ["Pt", "3c", 0, 0.5, 0.5]], "relaxed_in": "r²SCAN", "starting_structure": "a measured one from the Crystallography Open Database"}, "values": {"replaces": "Cr", "heat_of_solution_from_its_element_eV": -1.87, "chemical_potential_of_the_replaced_atom_for_that_heat_from_its_element_eV": -1.19, "heat_of_solution_at_saturation_eV": 2.76, "change_of_volume_Å3_per_solute_atom": 16.7}, "ground_state": {"method": "r²SCAN", "program": "dft", "energy_above_hull_meV_per_atom": 0, "magnetic_order": "antiferromagnetic", "kind_of_order_is_decided_in_this_method": false}, "notes_on_the_results": {"notes": ["Its heat of solution on Cr is −1.87 eV, counted from double hcp La (space group P6_3/mmc), so dissolving it gives off heat. That is for the growth of the host that favours the solute most, with a chemical potential, counted from the element at 0 K, of −1.19 eV for Cr, in equilibrium with solid CrPt₅ from Alexandria. The heat would be 0.18 eV on Pt, 0.33 eV on Pt and 0.36 eV on Pt, in the growth that favours each. So those differences needn't be site preferences. The La prefers the site of Cr to that of Pt by 2.10 eV where the host is grown poorest in Cr, and the site of Cr to that of Pt by 1.89 eV where it is poorest in Pt. At saturation the heat on Cr is 2.76 eV, with chemical potentials, counted from the elements at 0 K, of −4.48 eV for La and −1.04 eV for Cr, in equilibrium with solid CrPt₂ from our own calculations and solid LaPt₅ from the Materials Project. That heat depends on how stable solid CrPt₂ really is, for which only a predicted structure was used. The higher the heat at saturation, the less dissolves.", "With the La on Cr, relaxing moves the nearest atoms: 12 Pt by 0.12 Å outwards on average. The La ends 0.07 Å off the site, and as nearest neighbours has 12 Pt at 2.87 Å. By the cell's stress and the host's bulk modulus, each atom of La would swell the crystal by 16.7 Å³, or 113% of a mean atom's volume. For the fixed cell's strain, 0.11 eV has been taken off its energy there. For a large misfit, larger cells changed the heats by up to 0.2 eV in our three tests, and may change them by more. The La itself has next to no moment. The cell has a net moment of 2.70 μB.", "On Pt the La would change the volume by +17.0 Å³, and has 8 Pt at 2.83 to 2.86 Å and 4 Cr at 2.94 Å. On Pt it would change the volume by +17.2 Å³, and has 8 Pt at 2.83 to 2.86 Å and 4 Cr at 2.94 Å. On Pt it would change the volume by +17.1 Å³, and has 8 Pt at 2.82 to 2.84 Å and 4 Cr at 2.92 Å.", "No site between the atoms was calculated. Each cell was relaxed again after the La had been pushed 0.3 Å off its place, so that no symmetry could hold it. That gained no more than 0.02 eV. A lower form may still have been missed. Zero-point motion and the entropy of vibrations are left out.", "The remaining notes are on the crystal's structure and ground state.", "Learned potentials relaxed some other structures of this formula and put them higher, and DFT didn't calculate them, so one may still be lower.", "The magnetic order is undecided, since the lowest states are too close to rank with confidence.", "In its magnetic order, a distortion strains the crystal by up to 0.5% and shifts atoms by up to 0.04 Å, which is averaged out in the structure that is given."]}, "run_times": {"this_property": ["Choice of a supercell: 1 s on 16 vCPUs (AMD EPYC).", "r²SCAN single point (16 atoms, 700 k-points, spin-polarised): 3.1 min on 16 vCPUs (AMD EPYC).", "r²SCAN single point, 3 runs (spin-polarised): from 3.5 min (16 atoms, 700 k-points) to 12 min (80 atoms, 140 k-points) on 16 vCPUs (AMD EPYC), summing to 21 min.", "r²SCAN single point, 3 runs (80 atoms, 140 k-points, spin-polarised): 8.6 to 15 min each on 32 vCPUs, summing to 37 min.", "r²SCAN relaxation in a fixed cell, 12 runs (80 atoms, 18 k-points, spin-polarised): from 4.5 min to 11 min (both of those: 5 steps) on 16 vCPUs (AMD EPYC), summing to 76 min.", "Together these used 47 vCPU-hours.", "Its runs, timed or not, include those on the perfect crystal, but not any shared ones behind its elements' energies and its competing phases."]}}